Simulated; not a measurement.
{"formula": "Hf4NbC5", "space_group": "I4/m", "property": "relaxed structure and formation energy", "method": {"name": "r²SCAN", "program": "dft", "known_error": "On alloys and other crystals with few anions or none in our tests, it missed measured formation enthalpies by 0.05 eV per atom and volumes by 1.5% on average. Its competing phases and elements may have used one too. Put on one zero, their energies agreed within 0.13 meV per atom in nine of ten, but about one magnetic run in fifty ended in another state."}, "notes": ["A learned potential took the relaxation's first steps, and DFT finished it. No distortion of lower symmetry was looked for, except any that an order of spins or orbitals brings, so the crystal may be unstable against one.", "The values with spin–orbit coupling rest on a further run, with no atom moved. All the others leave it out.", "The hull is built from a list of measured and predicted phases of these elements, in the same method. Most of those were relaxed by a learned potential and then loosely by DFT, which in a few left the potential's cell as it was.", "In our tests the cohesive energies of 22 transition metals missed by 0.4 eV per atom on average, and a compound carries its elements' errors in proportion.", "The states at the Fermi level are averaged over about 0.1 eV.", "A label such as C1 counts that element's sites, in the structure's order.", "The formation energy is relative to hcp Hf, bcc Nb and graphite.", "Our list of phases has no other structure of this formula, so none was compared."], "values": {"formation_energy_eV_per_atom": -1.01, "energy_above_hull_meV_per_atom": 2, "cohesive_energy_eV_per_atom": 8.01, "band_gap_eV": 0.0, "states_at_fermi_level_per_eV_per_atom": 0.19, "unenhanced_sommerfeld_coefficient_mJ_per_K2_per_mol_of_atoms": 0.44, "density_g_per_cm3": 11.8, "volume_Å3_per_atom": 12.2, "magnetic_order": "none", "formation_energy_with_spin_orbit_eV_per_atom": -1.011, "band_gap_with_spin_orbit_eV": 0.0, "states_at_fermi_level_with_spin_orbit_per_eV_per_atom": 0.19, "dimensions_of_bonding": 3, "is_polar": false, "nearest_neighbours_Å": {"Nb–C": 2.27, "Hf–C": 2.3}, "neighbours": {"Hf": "6 C (4 at 2.30, 1 at 2.31 and 1 at 2.33 Å), 9 Hf (2 at 3.25 and 7 at 3.26 Å) and 3 Nb (2 at 3.25 and 1 at 3.26 Å) [HfC₆ octahedron]", "Nb": "6 C (4 at 2.27 and 2 at 2.30 Å) and 12 Hf (8 at 3.25 and 4 at 3.26 Å) [NbC₆ octahedron]", "C1": "4 Hf at 2.30 Å and 2 Nb at 2.30 Å", "C2": "1 Nb at 2.27 Å and 5 Hf (3 at 2.30, 1 at 2.31 and 1 at 2.33 Å)"}, "lowest_mixture_of_other_formulas": [{"formula": "Hf5NbC6", "space_group": "C2/m", "share_of_atoms": 0.9, "formation_energy_eV_per_atom": -1.027, "structure_is_from": "Alexandria"}, {"formula": "HfNbC2", "space_group": "R-3m", "share_of_atoms": 0.1, "formation_energy_eV_per_atom": -0.88, "structure_is_from": "the Materials Project"}], "energy_above_that_mixture_meV_per_atom": 2}, "structure": {"cell": {"a": 7.279, "c": 4.606}, "sites": [["Hf", "8h", 0.2004, 0.4005, 0], ["Nb", "2a", 0, 0, 0], ["C", "2b", 0, 0, 0.5], ["C", "8h", 0.0992, 0.7037, 0]], "relaxed_in": "r²SCAN", "before_relaxation": {"source": "a calculated one from the Alexandria database", "space_group": "I4/m", "cell": {"a": 7.296, "c": 4.623}, "sites": [["Hf", "8h", 0.2004, 0.4006, 0], ["Nb", "2a", 0, 0, 0], ["C", "2b", 0, 0, 0.5], ["C", "8h", 0.0994, 0.7031, 0]]}}, "notes_on_the_results": {"notes": ["Through its 6 C, Hf shares edges with 9 Hf and 3 Nb, and corners with 5 Hf (Hf–C–Hf 178 to 180°) and 1 Nb. Through its 6 C, Nb shares edges with 12 Hf, and corners with 4 Hf and 2 Nb (Nb–C–Nb 180°).", "The relaxed crystal is itself among the listed phases, one from Alexandria.", "No lower state came from starting with parallel spins."]}, "run_times": {"relaxation_and_ground_state": ["The learned potential PET-MAD, first guess at the structure, which DFT may not use (10 atoms): 12 s on 4 vCPUs (AMD EPYC).", "r²SCAN single point, 5 runs (10 atoms): from 10 s (96 k-points, spin-polarised) to 18 s (256 k-points, spin-polarised, light settings) on 4 vCPUs (AMD EPYC), summing to 70 s.", "r²SCAN relaxation, 2 runs (10 atoms, 4 steps): 10 s (320 k-points) and 11 s (768 k-points) on 16 vCPUs (AMD EPYC).", "r²SCAN single point with band energies (10 atoms, 360 k-points, bands at 282 k-points): 15 s on 16 vCPUs (AMD EPYC).", "r²SCAN single point with density of states (10 atoms, 192 k-points, 1,536-point k-mesh for the density of states): 10 s on 16 vCPUs (AMD EPYC).", "r²SCAN+SOC single point with density of states (10 atoms, 192 k-points, 1,536-point k-mesh for the density of states): 27 s on 16 vCPUs (AMD EPYC).", "Together these used 25 vCPU-minutes."]}}